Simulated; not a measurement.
{"formula": "Y5Sb4Te", "space_group": "I4/mmm", "property": "plasma frequency and Fermi velocity", "method": {"name": "r²SCAN+rVV10", "program": "The DFT code and BoltzTraP2 26.3.1", "known_error": "In our tests on 28 metals, its plasma frequencies missed the measured ones by 13% in the median and were mostly too high, most of all in the magnets Fe and FeSn, at 1.7 and 2.6 times the measured."}, "notes": ["BoltzTraP2 interpolated the bands from 456 irreducible k-points. The sums over the Fermi surface are at 300 K, without spin–orbit coupling. The plasma frequency is Drude's, unscreened. All electrons are taken to have one mean free path λ, which isn't calculated. Correlations that make electrons heavier are left out."], "caution": "The crystal's structure or ground state is in some doubt; see the notes after the results.", "values": {"plasma_frequency_eV": 3.04, "rms_fermi_velocity_1e5_m_per_s": 7.27, "resistivity_times_mean_free_path_1e-16_ohm_m2": 39.2, "lowest_plasma_frequency_eV": 2.51, "highest_plasma_frequency_eV": 3.27, "resistivity_times_mean_free_path_along_best_axis_1e-16_ohm_m2": 34.0, "resistivity_times_mean_free_path_along_worst_axis_1e-16_ohm_m2": 55.9}, "structure": {"cell": {"a": 4.366, "c": 30.872}, "sites": [["Y", "2a", 0, 0, 0], ["Y", "4e", 0, 0, 0.2], ["Y", "4e", 0, 0, 0.3978], ["Sb", "4e", 0, 0, 0.0989], ["Sb", "4e", 0, 0, 0.2996], ["Te", "2b", 0, 0, 0.5]], "relaxed_in": "r²SCAN+rVV10", "starting_structure": "a calculated one from the Alexandria database"}, "ground_state": {"method": "r²SCAN+rVV10", "program": "dft", "energy_above_hull_meV_per_atom": 12, "magnetic_order": "none"}, "notes_on_the_results": {"notes": ["The plasma frequency is 3.27 eV in the ab plane and 2.51 along c, with a root mean square of 3.04. On their own k-mesh, these sums have 0.20 states per eV and atom at the Fermi level.", "The resistivity times λ is 34.0 × 10⁻¹⁶ Ω m² in the ab plane and 55.9 along c, with a harmonic mean of 39.2.", "The remaining notes are on the crystal's structure and ground state.", "Another structure of this formula, one built by analogy with a form of Y₅Bi₄Te, in space group I4/m, lies 11 meV per atom below the crystal."]}, "run_times": {"this_property": ["r²SCAN+rVV10 single point with band energies, 7 runs (10 atoms, 243 k-points): from 5 s (bands at 35 k-points) to 23 s (bands at 456 k-points) on 16 vCPUs, summing to 1.7 min.", "BoltzTraP2, band interpolation and Boltzmann transport, 4 runs (10 atoms, 5 bands): from 4 s (72 irreducible k-points) to 6 s (456 irreducible k-points) on 4 vCPUs, summing to 21 s.", "Together these used 28 vCPU-minutes."]}}